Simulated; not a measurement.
{"formula": "CaZnOS", "space_group": "P6_3mc", "property": "relaxed structure and ground state", "method": {"name": "r²SCAN0", "program": "dft", "in_general": "The crystal is relaxed with density functional theory in a plane-wave PAW code, using r²SCAN0, a hybrid of r²SCAN with a quarter of exact exchange, with spin. DFT starts from a learned potential's guess (PET-MAD or PET-OMat) where that lies near the starting structure, and from the starting structure too where the guess goes far. A few collinear magnetic orders are tried wherever a moment survives, and the relaxation keeps the starting symmetry unless such an order lowers it. All this is at 0 K, for perfectly ordered crystals, without zero-point energy, spin–orbit coupling, a Hubbard U or long-range dispersion forces. Here r²SCAN relaxes each crystal first and searches its magnetic orders. r²SCAN0 then relaxes it again on a coarser k-mesh, and its energy is corrected to the usual mesh by the change that r²SCAN shows between the two. In HSE06, where we tested it, that leaves an error of about 2 meV per atom in an insulator, and up to 20 in a metal. Where both functionals give a crystal no moments and a gap of over 0.15 eV, and r²SCAN shows that the coarser mesh displaces its structure, that is corrected in the same way."}, "structure": {"cell": {"a": 3.748, "c": 11.324}, "sites": [["Ca", "2b", "1/3", "2/3", 0], ["Zn", "2a", 0, 0, 0.2287], ["O", "2a", 0, 0, 0.0619], ["S", "2b", "1/3", "2/3", 0.311]], "relaxed_in": "r²SCAN0", "starting_structure": "a calculated one from the Materials Project", "before_relaxation": {"space_group": "P6_3mc", "cell": {"a": 3.779, "c": 11.515}, "sites": [["Ca", "2b", "1/3", "2/3", 0], ["Zn", "2a", 0, 0, 0.2287], ["O", "2a", 0, 0, 0.0609], ["S", "2b", "1/3", "2/3", 0.3107]]}}, "values": {"volume_Å3_per_atom": 17.22, "density_g_per_cm3": 3.7, "formation_energy_eV_per_atom": -2.148, "band_gap_eV": 5.1, "least_direct_gap_eV": 5.1, "magnetic_order": "none"}, "notes_on_the_results": {"notes": ["Relaxed CaZnOS: space group P6_3mc, 8 atoms in the primitive cell, 17.22 Å³ per atom, 3.70 g/cm³", "Neighbours: Ca has 3 O at 2.27 Å and 3 S at 3.04 Å [CaO₃S₃ octahedron, angles 76 to 111°; 1 more S at 3.52 Å]. Zn has 1 O at 1.89 Å and 3 S at 2.36 Å [ZnOS₃ tetrahedron, angles 105 to 113°]. O has 1 Zn at 1.89 Å and 3 Ca at 2.27 Å. S has 3 Zn at 2.36 Å and 3 Ca at 3.04 Å. The shortest Ca–Zn distance is 3.37 Å, Ca–Ca 3.75 Å and Zn–Zn 3.75 Å.", "Formation energy: −2.148 eV per atom, from fcc Ca (space group Fm-3m), hcp Zn (space group P6_3/mmc), O₂ molecules and orthorhombic S₈ (space group Fddd).", "Magnetism: no moments.", "r²SCAN had relaxed the crystal to 17.26 Å³ per atom.", "Band gap (r²SCAN0): 5.10 eV, direct, at Γ. On this structure r²SCAN's gap is 3.40 eV, and direct."]}, "run_times": {"this_calculation": ["r²SCAN single point, 4 runs (8 atoms): from 4 s (32 k-points) to 15 s (400 k-points) on 4 vCPUs, summing to 36 s.", "r²SCAN relaxation (8 atoms, 72 k-points, 5 steps): 8 s on 4 vCPUs (AMD EPYC).", "r²SCAN0 relaxation (8 atoms, 32 k-points, 4 steps): 14 s on 16 vCPUs (AMD EPYC).", "r²SCAN single point with band energies, 2 runs (8 atoms, 72 k-points): 4 s (bands at 3 k-points) and 10 s (bands at 63 k-points) on 4 vCPUs (AMD EPYC).", "r²SCAN0 single point (8 atoms, 50 k-points): 8 s on 16 vCPUs (AMD EPYC).", "Together these used 9.7 vCPU-minutes."]}}